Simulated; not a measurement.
{"formula": "C10H10ClNO3", "space_group": "P-1", "property": "spin–orbit splittings at the band edges", "method": {"name": "r²SCAN with spin–orbit coupling", "program": "dft", "known_error": "In our tests on 11 semiconductors with no atom heavier than tellurium, r²SCAN's split-off energies were typically 5% under the measured ones (in Carrier and Wei, arXiv:cond-mat/0403409), while its gaps are usually too narrow, and its spin splittings have had only one test against measurement (Sakano et al., arXiv:1205.3005)."}, "notes": ["The bands, and so the gap, were made self-consistent with spin–orbit coupling, with no atom moved.", "The crystal has an inversion, which with time reversal keeps every level twofold, so no band's spins are split.", "Coordinates of k are in the reciprocal axes of the conventional cell.", "The remaining notes are on the crystal's structure and ground state.", "In a crystal of molecules, the gap in r²SCAN+rVV10 was typically 35 to 45% narrower than by G₀W₀ in our tests."], "values": {"r²SCAN_gap_without_the_coupling_eV": 2.42, "r²SCAN_gap_with_the_coupling_eV": 2.42, "valence_top_at": "near k = (0.44, 0.06, −0.33)", "conduction_bottom_at": "zone-boundary point k = (0, 0.5, 0.5)", "valence_spin_splitting_meV": 0, "valence_spin_splitting_coefficient_α_eV_Å": 0, "conduction_spin_splitting_meV": 0, "conduction_spin_splitting_coefficient_α_eV_Å": 0}, "structure": {"cell": {"a": 4.294, "b": 10.169, "c": 11.24, "alpha": 80.27, "beta": 82.7, "gamma": 86.47}, "sites": [["C", "2i", 0.0389, 0.0292, 0.3056], ["C", "2i", 0.089, 0.1802, 0.8065], ["C", "2i", 0.1233, 0.9153, 0.1319], ["C", "2i", 0.1648, 0.0647, 0.6326], ["C", "2i", 0.1857, 0.019, 0.1879], ["C", "2i", 0.2354, 0.1738, 0.6864], ["C", "2i", 0.3561, 0.3749, 0.8136], ["C", "2i", 0.3998, 0.7161, 0.4971], ["C", "2i", 0.4451, 0.2757, 0.6317], ["C", "2i", 0.5063, 0.3732, 0.6965], ["H", "2i", 0.0295, 0.2886, 0.9481], ["H", "2i", 0.043, 0.6422, 0.7951], ["H", "2i", 0.0882, 0.113, 0.3472], ["H", "2i", 0.0559, 0.6376, 0.6078], ["H", "2i", 0.2307, 0.9044, 0.0412], ["H", "2i", 0.2954, 0.343, 0.2392], ["H", "2i", 0.2759, 0.0563, 0.5424], ["H", "2i", 0.3476, 0.0946, 0.1424], ["H", "2i", 0.3924, 0.45, 0.8678], ["H", "2i", 0.3299, 0.5503, 0.3427], ["O", "2i", 0.0908, 0.3851, 0.2608], ["O", "2i", 0.1551, 0.6402, 0.5192], ["O", "2i", 0.4967, 0.7711, 0.5725], ["N", "2i", 0.1558, 0.2818, 0.8633], ["Cl", "2i", 0.3224, 0.6936, 0.9151]], "relaxed_in": "r²SCAN+rVV10", "starting_structure": "a measured one from the Crystallography Open Database"}, "ground_state": {"method": "r²SCAN+rVV10", "program": "dft", "energy_above_hull_meV_per_atom": 187, "magnetic_order": "none"}, "notes_on_the_results": {"notes": ["Without the coupling, neither edge is a threefold level that lies clear of the other bands, so no split-off energy is given.", "The remaining notes are on the crystal's structure and ground state.", "Its volume ends 8% smaller than in the measured structure from which it began. The calculation leaves out thermal and zero-point expansion."]}, "run_times": {"this_property": ["r²SCAN single point, 2 runs (50 atoms): 4 s (20 k-points) and 27 s (90 k-points) on 16 vCPUs.", "r²SCAN single point with band energies, 2 runs (50 atoms, 20 k-points): 7 s (bands at 44 k-points) and 25 s (bands at 88 k-points) on 16 vCPUs.", "r²SCAN+SOC single point with band energies (50 atoms, 20 k-points, with a search for the band edges over many further k-points): 32 s on 16 vCPUs (Intel Xeon).", "Together these used 25 vCPU-minutes."]}}